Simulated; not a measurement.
{"title": "Selective deposition: Ru(chd)(CO)₃ [tricarbonyl(1,3-cyclohexadiene)ruthenium] on a layer of the inhibitor AcOH [acetic acid] on bare Cu(111)", "layer": {"each_molecule_binds_by": "AcOH → C₂H₃O₂* + ½ H₂", "molecules_in_the_full_cell": 10, "molecules_per_nm2": 6.7, "note": "The layer is taken as given here, whether or not it would form and last at a process's temperature."}, "notation": "A star marks what is bound to the surface, and an inhibitor's group is written as its formula in square brackets.", "series": [{"series": "Selective deposition: Ru(chd)(CO)₃ [tricarbonyl(1,3-cyclohexadiene)ruthenium] on a layer of AcOH [acetic acid] on each surface", "what_changes": "the surface"}, {"series": "Selective deposition: each precursor on a layer of AcOH [acetic acid] on bare Cu(111)", "what_changes": "the precursor"}, {"series": "Selective deposition: Ru(chd)(CO)₃ [tricarbonyl(1,3-cyclohexadiene)ruthenium] on a layer of each inhibitor on bare Cu(111)", "what_changes": "the inhibitor"}], "method": {"slab": "The slab was cut from the bulk crystal, with 4 atomic layers. The lowest 2 are held at the bulk's places. Its pattern was then repeated in a wider cell. Learned potentials proposed the layer's packing. For this record DFT relaxed all but the 54 held atoms of the slab's 178 (Cu₁₀₈C₂₀H₃₀O₂₀), in a periodic cell of 13.08 by 13.08 Å at 120° (1.48 nm²) that is 32.5 Å high. Those atoms and that height are the full layer's.", "dft": "Plane-wave PAW DFT, with a cutoff of 540 eV (around which the plane waves fade out), a 2×2 mesh of k-points shifted from Γ by 0.5 and 0.5 of a step, Gaussian smearing of 0.2 eV and a dipole correction. Each gas is one molecule in a box, at the same cutoff. Structures were converged on r²SCAN+rVV10's own forces, to 0.05 eV/Å, or at worst 0.1, unless a doubt says otherwise, by our optimiser, in which a learned potential only chooses the next point. Each energy is then a single point with a search for lower electronic states, magnetic ones included. The values in optB88-vdW and rev-vdW-DF2 are such single points on r²SCAN+rVV10's structures, and not those methods' own minima or saddles.", "search": "The structures were proposed by the potential PET-MAD (PET-MAD-S 1.6, learned from r²SCAN without spin), with D3(BJ) added. For binding, the whole precursor was dropped on the layer from up to 28 starts, and the lowest were briefly annealed with the layer. A reaction's own start counts as bound too, unless the potential's way in to it has a hump that would hinder it. A lower start behind such a hump is noted, or listed as a reaction if it binds by over 1.8 eV. Each search's energies count from the lowest, in DFT, of a few forms of the layer alone, among them any lower one that it had itself made. These reactions were searched, unless a note says otherwise: the sort that is fastest on the clean face and up to two others, at the roomiest places that the layer leaves, and the likeliest of a few sorts of attack on the inhibitor. For each, the precursor was lowered into the layer from up to 28 starts, held with its bonds half made, and annealed. The lowest structures were climbed to saddles, or scanned along those bonds. Where the top was low, the precursor was also drawn back out by stages, to look for a higher point on its way in. DFT then converged the best path's top and its products, but didn't follow the path between them. A saddle has a negative curvature in DFT along the reacting bonds, and may have soft unstable motions besides. Where none was reached, the top is a structure that springs held, without the springs' energy, which can lie above or below the true saddle. Where the way in has a top too, the values are for the one whose free energy at 500 K is estimated to be higher, and each rate takes whichever is higher by its own method and temperature. A second learned potential also annealed some of the best structures, and its structure is used where DFT found that clearly lower. A lower pose or path, or another reaction altogether, may exist.", "states": "All of these are r²SCAN+rVV10's, unless a key names another method. An atom's number is its place in the cell, and a bonded neighbour is any atom within about 1.3 times the sum of the covalent radii, which at a saddle can be a mere contact. Energies count from the surface before the step, with any arriving gas far away. The dipole is the whole cell's, and is positive where its positive end is on top. The room above a site is the mean distance to the inhibitors' nearest heavy atom from points 1.5, 3 and 4.5 Å above it, each counted up to 6 Å. Positions are those of the precursor and the atoms that hold it, with the vacuum along +z.", "rates": "Rates are by transition-state theory, from each named method's energies on r²SCAN+rVV10's structures, with a value for each temperature. The spread is the range of the methods' logarithms. rev-vdW-DF2 and optB88-vdW are close kin, so their agreement shows little. Gases are ideal, with their translation, rigid rotation, symmetry number and spin. Estimated vibrations come from a rule of ours, which turns a gas's rigid motions into soft vibrations and is fitted to calculated ones, so their prefactors are only typical ones. On 919 calculated states, most of them outside that fit, it misses the free energy's thermal part by 12% on average (about 13-fold in a rate at 280 °C), and by far more with bulky ligands, so it's shifted to match a like calculated state where there is one. For a bulky precursor that is bonded or reacting on an insulator's layer, that shift instead comes from fits of ours to how tightly its structure is held, made on about 4,000 calculated states. With each face left out in turn, they miss those states' thermal part by 5% on average (about threefold in a rate at 250 °C). They're less sure in the most crowded states, and at a top that is no saddle. On a conductor's layer the same fits are used, and are less sure, since they were made on insulators. They're corrected there by half of their mean miss on the clean face, for that precursor or else for others. Every site is taken to cover 0.2 nm², to match the calculated one, to ignore its neighbours and to trap each molecule that strikes it while it's empty. Desorption follows from that by detailed balance. “At once” marks a constant over kT/h, about 10¹³ s⁻¹, where this theory fails and no spread is given. A reaction's rate is how fast an unreacted site is converted for good, if that were its only reaction. A product can fall back until its by-product leaves, or until a further step uses it up, which is assumed to take a second. Only the time that a site spends unreacted is counted, so a rate can exceed that step's. The rate includes the wait for a molecule, so it can't exceed the collisions, and methods that all reach that limit may still differ on the barrier. Tunnelling, other conformers and a weakly bound molecule's free gliding are left out, so the spread isn't the whole error. These are single steps on an ideal face, and not rates of growth."}, "known_errors": ["This method's transition states missed our check against measurements: r²SCAN+rVV10 put 18 of 19, mostly of small molecules on silicon and metals, lower against the gas than experiments do, and was off by 0.38 eV on average (76% of their mean size, or 3.7 decades in a rate at 250 °C), and rev-vdW-DF2 by 0.30 eV (59%). A second check judged r²SCAN+rVV10's mean errors by pass marks that we fixed beforehand. Its measurements are mostly of small molecules, and its desorptions mostly of weakly bound ones, near 200 K. The 55 free-energy barriers to desorption from metals were 22% off, mostly too high, which passes, but is no better than guessing one value for all (rev-vdW-DF2 was 30% off, mostly too low, and misses). Without Au and Ag r²SCAN+rVV10's error is 32%, which would miss. The 31 on bare oxides and graphite were 18% off, which passes (rev-vdW-DF2 was 29% off, and misses). The 20 prefactors of desorption were 1.5 decades off, mostly too high, which only just passes, but is no better than guessing one value for all. The 16 free-energy barriers to a first reaction on metals were 26% off, mostly too low, which misses (rev-vdW-DF2 was 26% off, mostly too low, and misses). The 14 free-energy barriers to a layer's decomposition on metals were 51% off, mostly too high, which misses, and is no better than guessing one value for all (rev-vdW-DF2 was 50% off, and misses). The worst was four times too high, in a perfect layer that left its fragments no free site, and 3 more layers gave no value. The 10 chances that a precursor reacts at a collision were 4.2 decades off, too high in 8, which misses, and is no better than guessing one value for all (rev-vdW-DF2 was 4.0 decades off, too high in 8, and misses). About half of those references are our estimates from the dose that saturates a face, whereas the calculation is for its best site. The 12 chances that H₂ or CH₄ reacts at a collision with a metal were 1.6 decades off, too high in 12, which passes (rev-vdW-DF2 was 1.0 decades off, too high in 10, and passes). The 43 full layers' densities were 27% off, which misses. On metals the outcome was right for 42 of 43 molecules that react on heating, and 18 of 27 that leave whole, which misses. Another 5 of its slowest cases hadn't ended. No rate was checked for a precursor of Mo, Ru or Hf, on a native oxide, or for any precursor on a layer.", "The layer is one packing in a small periodic cell, on an ideal slab, and a missing molecule repeats in every cell. A real layer has a range of gaps, and boundaries and dirt, and can spread aside to make room. A co-reactant can also change it, as by hydrolysing a silane's remaining ligands. So these numbers don't say whether a real film grows. No barrier in a layer has been checked against a measurement.", "Forty cases on layers were searched again, from another seed and with twice the effort. In r²SCAN+rVV10, 76 bound states moved by 0.06 eV on average (5% of the binding), and three were lower by 0.2 to 0.9 eV. 126 reactions' tops moved by 0.15 eV (13% of their mean distance from the gas's level): 12 were lower by 0.2 to 1.3 eV, and 14 higher by 0.2 to 1.0. So the fastest rate at 250 °C moved over a hundredfold on 17 of 75 faces. Both searches share their potentials and their rules for sites, and can miss the same path.", "Outside the rates, energies are electronic ones, extrapolated to no smearing, with no zero-point, thermal or entropy terms and no spin–orbit coupling. They hold for this slab and coverage, and the slab's size wasn't varied for this case.", "These are calculated steps on ideal slabs, and no forecast of whether or where a film grows, even where the methods agree. A rule that we built on such steps called 22 of 50 published cases of selective deposition rightly (44%), where always saying “no selectivity” gets 25."], "on_the_full_layer": {"the_layer_alone": {"room_above_the_roomiest_site_Å": 1.8, "work_function_eV": 3.41, "dipole_e_Å": 1.24}, "binding": {"value": {"quantity": "adsorption energy of the whole precursor, which is negative where it binds", "eV": {"r²SCAN+rVV10": -0.41, "optB88-vdW": -0.51, "rev-vdW-DF2": -0.33}, "agreement": "The slab's 3 methods with dispersion agree on the sign, and span 0.18 eV, or 44% of r²SCAN+rVV10's value."}, "held_by": "no bond or hydrogen bond, going by distances", "shortest_distances_Å": {"its H to an inhibitor's H": 2.22}, "height_of_its_Ru_above_the_undisturbed_layer's_highest_heavy_atom_Å": 3.9, "bader_charge_of_the_bound_molecule_e": -0.01}, "reactions": [{"sort": "scission of its Ru–chd bond", "equation": "Ru(chd)(CO)₃ → Ru(CO)₃* + chd*", "outcome": "Its products didn't keep their bonds as DFT relaxed them."}, {"sort": "scission of its Ru–CO bond", "equation": "Ru(chd)(CO)₃ → Ru(chd)(CO)₂* + CO*", "outcome": "Its products didn't keep their bonds as DFT relaxed them."}, {"sort": "an attack at a lone pair of the inhibitor's O", "equation": "[C₂H₃O₂]* + Ru(chd)(CO)₃ → [C₂H₃O₂]Ru(chd)(CO)₂* + CO", "outcome": "DFT converged a saddle. On the way in between the inhibitors, the potential found no hump that lay above both its own top of the reaction and a level 1.1 eV under the gas.", "doubts": ["Its by-product was started where a simple model of dispersion holds it well, so it may bind more strongly elsewhere on the surface.", "Some of these results are doubtful; see the notes after them."], "values": [{"quantity": "energy of the saddle, from the layer and the gas apart", "eV": {"r²SCAN+rVV10": 1.8, "optB88-vdW": 1.51, "rev-vdW-DF2": 1.8}, "agreement": "The slab's 3 methods with dispersion agree on the sign, and span 0.29 eV, or 16% of r²SCAN+rVV10's value."}, {"quantity": "barrier, from the bound precursor to the saddle", "eV": {"r²SCAN+rVV10": 2.21, "optB88-vdW": 2.02, "rev-vdW-DF2": 2.13}, "agreement": "The slab's 3 methods with dispersion span 0.19 eV, or 9% of r²SCAN+rVV10's value."}, {"quantity": "reaction energy with all the products on the surface, from the layer and the gas apart", "eV": {"r²SCAN+rVV10": 0.98, "optB88-vdW": 0.79, "rev-vdW-DF2": 1.09}, "agreement": "The slab's 3 methods with dispersion agree on the sign, and span 0.30 eV, or 31% of r²SCAN+rVV10's value."}, {"quantity": "reaction energy with its last product in the gas, from the layer and the gas apart", "eV": {"r²SCAN+rVV10": 1.15, "optB88-vdW": 0.95, "rev-vdW-DF2": 1.19}, "agreement": "The slab's 3 methods with dispersion agree on the sign, and span 0.24 eV, or 21% of r²SCAN+rVV10's value."}], "states": [{"state": "the reaction's top", "energy_eV": 1.8, "lengths_Å": {"Ru179–O118": 2.82, "Ru179–C194": 2.9}, "height_of_its_Ru_above_the_undisturbed_layer's_highest_heavy_atom_Å": 2.8, "bonded_neighbours_Å": {"O118": "C117 1.25", "Ru179": "C198 1.86, C196 1.87, C182 2.11, C183 2.18, C184 2.23, C185 2.31", "C194": "O195 1.13"}, "bader_charges_e": {"O118": -1.25, "Ru179": 0.83, "C194": 1.15}, "work_function_eV": 4.31, "dipole_e_Å": 0.51}, {"state": "the products on the surface", "energy_eV": 0.98, "lengths_Å": {"Ru179–O118": 2.23, "Ru179–C194": 5.76}, "height_of_its_Ru_above_the_undisturbed_layer's_highest_heavy_atom_Å": 2.2, "bonded_neighbours_Å": {"O118": "C117 1.26, Ru179 2.23", "Ru179": "C196 1.87, C198 1.87, C182 2.13, C183 2.18, C184 2.22, C185 2.24, O118 2.23", "C194": "O195 1.13"}, "bader_charges_e": {"O118": -1.24, "Ru179": 0.9, "C194": 1.21}, "work_function_eV": 4.41, "dipole_e_Å": 0.42}, {"state": "the surface without what leaves", "energy_eV": 1.15, "lengths_Å": {"Ru179–O118": 2.23}, "height_of_its_Ru_above_the_undisturbed_layer's_highest_heavy_atom_Å": 2.2, "bonded_neighbours_Å": {"O118": "C117 1.26, Ru179 2.23", "Ru179": "C198 1.86, C196 1.86, C182 2.13, C183 2.18, C184 2.22, C185 2.25, O118 2.23"}, "bader_charges_e": {"O118": -1.24, "Ru179": 0.9}, "work_function_eV": 4.45, "dipole_e_Å": 0.39}], "positions_Å": {"the reaction's top": "C117 5.23 3.68 15.27; O118 4.92 3.10 16.33; Ru179 4.73 3.83 19.04; C180 4.29 2.50 21.79; C181 3.55 3.84 21.83; C182 3.21 4.30 20.43; C183 2.65 3.35 19.48; C184 3.35 2.13 19.46; C185 4.41 1.97 20.38; H186 3.77 1.76 22.40; H187 5.29 2.60 22.22; H188 2.63 3.77 22.41; H189 4.16 4.61 22.31; H190 2.81 5.32 20.38; H191 1.84 3.57 18.80; H192 3.18 1.41 18.66; H193 5.03 1.09 20.26; C194 6.79 1.85 18.55; O195 7.68 1.57 19.20; C196 6.25 4.36 20.00; O197 7.03 4.72 20.77; C198 4.49 5.49 18.24; O199 4.28 6.57 17.88"}, "notes_on_the_results": {"doubts": ["Its saddle wasn't followed down to the reactants and the products."]}}], "not_searched": ["The clean face's reaction Ru(chd)(CO)₃ → RuC₈H₇O₂* + H* + CO*, in which further bonds part too wasn't searched here."], "rates": {"celsius": [150, 250, 350], "gas_pressure_Pa": 10, "log10_collisions_with_a_site_per_second": [4.2, 4.2, 4.1], "the_whole_molecule": {"vibrations": "estimated", "entropy_of_adsorption_J_per_mol_K_at_250_C_and_1_bar": -194, "desorption": {"log10_rate_constant_per_second": {"r²SCAN+rVV10": ["at once", "at once", "at once"], "rev-vdW-DF2": ["at once", "at once", "at once"], "optB88-vdW": ["at once", "at once", "at once"]}}, "log10_share_of_sites_taken_if_it_did_not_react": {"r²SCAN+rVV10": [-10.2, -11.0, -11.5], "rev-vdW-DF2": [-11.3, -11.8, -12.2], "optB88-vdW": [-9.1, -10.1, -10.7], "spread": [2.2, 1.7, 1.5]}}, "reactions": [{"equation": "[C₂H₃O₂]* + Ru(chd)(CO)₃ → [C₂H₃O₂]Ru(chd)(CO)₂* + CO, where the inhibitor's group is in square brackets", "vibrations": "estimated", "over_its_transition_state_from_the_bound_molecule": {"log10_prefactor_per_second_at_250_C": 13.2, "arrhenius_activation_energy_eV_at_250_C": {"r²SCAN+rVV10": 2.16, "rev-vdW-DF2": 2.07, "optB88-vdW": 1.96}, "log10_rate_constant_per_second": {"r²SCAN+rVV10": [-12.5, -7.6, -4.3], "rev-vdW-DF2": [-11.5, -6.8, -3.6], "optB88-vdW": [-10.2, -5.8, -2.7], "spread": [2.3, 1.8, 1.6]}}, "log10_reverse_rate_constant_per_second": {"r²SCAN+rVV10": [2.8, 4.6, 5.8], "rev-vdW-DF2": [4.1, 5.7, 6.7], "optB88-vdW": [3.8, 5.5, 6.6], "spread": [1.3, 1.1, 0.9]}, "desorption_of_its_by_product": "at once", "log10_chance_that_a_colliding_molecule_reacts_before_it_leaves": {"r²SCAN+rVV10": [-26.9, -22.8, -19.9], "rev-vdW-DF2": [-26.9, -22.8, -19.9], "optB88-vdW": [-23.6, -20.0, -17.6], "spread": [3.3, 2.8, 2.3]}, "log10_rate_per_site_per_second": {"r²SCAN+rVV10": [-22.8, -18.6, -15.8], "rev-vdW-DF2": [-22.7, -18.6, -15.8], "optB88-vdW": [-19.4, -15.9, -13.5], "spread": [3.4, 2.7, 2.3]}}]}}, "on_the_layer_with_one_molecule_missing": {"the_layer_alone": {"room_above_the_roomiest_site_Å": 2.8, "work_function_eV": 3.36, "dipole_e_Å": 1.28}, "binding": {"value": {"quantity": "adsorption energy of the whole precursor, which is negative where it binds", "eV": {"r²SCAN+rVV10": -0.68, "optB88-vdW": -0.79, "rev-vdW-DF2": -0.54}, "agreement": "The slab's 3 methods with dispersion agree on the sign, and span 0.25 eV, or 37% of r²SCAN+rVV10's value."}, "held_by": "no bond or hydrogen bond, going by distances", "shortest_distances_Å": {"its C to an inhibitor's H": 2.57}, "height_of_its_Ru_above_the_undisturbed_layer's_highest_heavy_atom_Å": 2.8, "bader_charge_of_the_bound_molecule_e": 0.0}, "reactions": [{"sort": "scission of its Ru–chd bond", "equation": "Ru(chd)(CO)₃ → Ru(CO)₃* + chd*", "outcome": "Its products didn't keep their bonds as DFT relaxed them."}, {"sort": "scission of its Ru–CO bond", "equation": "Ru(chd)(CO)₃ → Ru(chd)(CO)₂* + CO*"}, {"sort": "an attack at a lone pair of the inhibitor's O", "equation": "[C₂H₃O₂]* + Ru(chd)(CO)₃ → [C₂H₃O₂]Ru(chd)(CO)₂* + CO", "outcome": "DFT converged a saddle. On the way in between the inhibitors, the potential found no hump that lay above both its own top of the reaction and a level 1.1 eV under the gas.", "doubts": ["Its by-product was started where a simple model of dispersion holds it well, so it may bind more strongly elsewhere on the surface.", "Some of these results are doubtful; see the notes after them."], "values": [{"quantity": "energy of the saddle, from the layer and the gas apart", "eV": {"r²SCAN+rVV10": 1.42, "optB88-vdW": 1.23, "rev-vdW-DF2": 1.52}, "agreement": "The slab's 3 methods with dispersion agree on the sign, and span 0.29 eV, or 20% of r²SCAN+rVV10's value."}, {"quantity": "barrier, from the bound precursor to the saddle", "eV": {"r²SCAN+rVV10": 2.1, "optB88-vdW": 2.02, "rev-vdW-DF2": 2.07}, "agreement": "The slab's 3 methods with dispersion span 0.08 eV, or 4% of r²SCAN+rVV10's value."}, {"quantity": "reaction energy with all the products on the surface, from the layer and the gas apart", "eV": {"r²SCAN+rVV10": 0.97, "optB88-vdW": 0.74, "rev-vdW-DF2": 1.02}, "agreement": "The slab's 3 methods with dispersion agree on the sign, and span 0.28 eV, or 29% of r²SCAN+rVV10's value."}, {"quantity": "reaction energy with its last product in the gas, from the layer and the gas apart", "eV": {"r²SCAN+rVV10": 1.1, "optB88-vdW": 0.91, "rev-vdW-DF2": 1.14}, "agreement": "The slab's 3 methods with dispersion agree on the sign, and span 0.23 eV, or 21% of r²SCAN+rVV10's value."}], "states": [{"state": "the reaction's top", "energy_eV": 1.42, "lengths_Å": {"Ru172–O133": 2.64, "Ru172–C187": 2.73}, "height_of_its_Ru_above_the_undisturbed_layer's_highest_heavy_atom_Å": 2.2, "bonded_neighbours_Å": {"O133": "C131 1.23", "Ru172": "C191 1.86, C189 1.87, C178 2.12, C177 2.19, C176 2.23, C175 2.29", "C187": "O188 1.14"}, "bader_charges_e": {"O133": -1.24, "Ru172": 0.86, "C187": 1.11}, "work_function_eV": 4.11, "dipole_e_Å": 0.68}, {"state": "the products on the surface", "energy_eV": 0.97, "lengths_Å": {"Ru172–O133": 2.22, "Ru172–C187": 5.59}, "height_of_its_Ru_above_the_undisturbed_layer's_highest_heavy_atom_Å": 2.1, "bonded_neighbours_Å": {"O133": "C131 1.25, Ru172 2.22", "Ru172": "C191 1.87, C189 1.87, C178 2.13, C177 2.19, C176 2.21, C175 2.24, O133 2.22", "C187": "O188 1.13"}, "bader_charges_e": {"O133": -1.24, "Ru172": 0.91, "C187": 1.21}, "work_function_eV": 4.45, "dipole_e_Å": 0.4}, {"state": "the surface without what leaves", "energy_eV": 1.1, "lengths_Å": {"Ru172–O133": 2.22}, "height_of_its_Ru_above_the_undisturbed_layer's_highest_heavy_atom_Å": 2.1, "bonded_neighbours_Å": {"O133": "C131 1.25, Ru172 2.22", "Ru172": "C191 1.87, C189 1.87, C178 2.13, C177 2.18, C176 2.22, C175 2.24, O133 2.22"}, "bader_charges_e": {"O133": -1.24, "Ru172": 0.91}, "work_function_eV": 4.45, "dipole_e_Å": 0.39}], "positions_Å": {"the reaction's top": "C131 10.17 1.26 15.03; O133 10.50 0.65 16.06; Ru172 10.72 1.69 18.48; C173 11.59 1.30 21.34; C174 10.17 0.72 21.34; C175 9.77 0.23 19.96; C176 10.72 -0.44 19.15; C177 12.03 0.07 19.14; C178 12.18 1.27 19.94; H179 12.25 0.73 22.01; H180 11.59 2.32 21.70; H181 10.10 -0.12 22.05; H182 9.45 1.47 21.68; H183 8.73 -0.07 19.85; H184 10.42 -1.19 18.42; H185 12.81 -0.34 18.51; H186 13.13 1.79 19.84; C187 8.08 1.59 17.79; O188 7.18 2.04 18.31; C189 11.90 2.69 17.44; O190 12.65 3.33 16.84; C191 9.93 3.17 19.27; O192 9.56 4.05 19.93"}, "notes_on_the_results": {"doubts": ["Its saddle wasn't followed down to the reactants and the products."]}}], "not_searched": ["The clean face's reaction Ru(chd)(CO)₃ → RuC₈H₇O₂* + H* + CO*, in which further bonds part too wasn't searched here."], "rates": {"celsius": [150, 250, 350], "gas_pressure_Pa": 10, "log10_collisions_with_a_site_per_second": [4.2, 4.2, 4.1], "the_whole_molecule": {"vibrations": "estimated", "entropy_of_adsorption_J_per_mol_K_at_250_C_and_1_bar": -194, "desorption": {"log10_prefactor_per_second_at_250_C": 18.1, "arrhenius_activation_energy_eV_at_250_C": {"r²SCAN+rVV10": 0.57, "optB88-vdW": 0.68}, "log10_rate_constant_per_second": {"r²SCAN+rVV10": [11.3, 12.6, "at once"], "rev-vdW-DF2": [12.9, "at once", "at once"], "optB88-vdW": [9.9, 11.5, 12.5], "spread": [3.0, null, null]}}, "log10_share_of_sites_taken_if_it_did_not_react": {"r²SCAN+rVV10": [-7.1, -8.4, -9.3], "rev-vdW-DF2": [-8.7, -9.8, -10.5], "optB88-vdW": [-5.7, -7.3, -8.4], "spread": [3.0, 2.5, 2.1]}}, "reactions": [{"equation": "Ru(chd)(CO)₃ → Ru(chd)(CO)₂* + CO*"}, {"equation": "[C₂H₃O₂]* + Ru(chd)(CO)₃ → [C₂H₃O₂]Ru(chd)(CO)₂* + CO, where the inhibitor's group is in square brackets", "vibrations": "estimated", "over_its_transition_state_from_the_bound_molecule": {"log10_prefactor_per_second_at_250_C": 13.1, "arrhenius_activation_energy_eV_at_250_C": {"r²SCAN+rVV10": 2.04, "rev-vdW-DF2": 2.01, "optB88-vdW": 1.96}, "log10_rate_constant_per_second": {"r²SCAN+rVV10": [-11.2, -6.6, -3.4], "rev-vdW-DF2": [-10.8, -6.3, -3.2], "optB88-vdW": [-10.3, -5.8, -2.8], "spread": [0.9, 0.8, 0.6]}}, "log10_reverse_rate_constant_per_second": {"r²SCAN+rVV10": [6.8, 7.8, 8.5], "rev-vdW-DF2": [6.1, 7.3, 8.0], "optB88-vdW": [6.3, 7.4, 8.2], "spread": [0.7, 0.5, 0.5]}, "desorption_of_its_by_product": "at once", "log10_chance_that_a_colliding_molecule_reacts_before_it_leaves": {"r²SCAN+rVV10": [-22.5, -19.2, -16.9], "rev-vdW-DF2": [-23.7, -20.2, -17.7], "optB88-vdW": [-20.2, -17.3, -15.3], "spread": [3.5, 2.9, 2.4]}, "log10_rate_per_site_per_second_if_it_were_the_only_reaction": {"r²SCAN+rVV10": [-18.3, -15.0, -12.8], "rev-vdW-DF2": [-19.6, -16.0, -13.6], "optB88-vdW": [-16.0, -13.2, -11.2], "spread": [3.6, 2.8, 2.4]}}]}}, "run_times": ["annealing of the layer with the learned potential PET-MAD and D3(BJ), 2 runs (171 to 178 atoms): 677 to 1,304 s each on 16 vCPUs (AMD EPYC).", "search for the precursor's poses on the layer with the learned potential PET-MAD and D3(BJ), 2 runs (192 to 199 atoms): 1,039 to 1,229 s each on 16 vCPUs (AMD EPYC, Intel Xeon).", "search for the precursor's reaction in the layer with the learned potential PET-MAD and D3(BJ), 6 runs (192 to 199 atoms): 2,669 to 4,611 s each on 16 vCPUs (AMD EPYC, Intel Xeon).", "r²SCAN+rVV10 relaxation of a molecule in the DFT code, with the learned potential PET-MAD choosing the steps, 2 runs (2 to 21 atoms): 14 to 39 s each on 8 vCPUs (AMD EPYC).", "r²SCAN+rVV10 single point of a molecule in the DFT code, with a search for lower electronic states, 2 runs (2 to 21 atoms): 18 to 40 s each on 8 vCPUs (AMD EPYC).", "r²SCAN+rVV10 relaxation, with the learned potential PET-MAD choosing the steps, 21 runs (171 to 199 atoms): 133 to 2,713 s each on 16 vCPUs (AMD EPYC, Intel Xeon).", "anneals by molecular dynamics, and relaxations with a learned potential, and not DFT, 6 runs (192 to 199 atoms): 95 to 216 s each on one shared H100.", "r²SCAN+rVV10 single point, with a search for lower electronic states, 11 runs (171 to 199 atoms): 1,613 to 9,522 s each on 16 vCPUs (AMD EPYC, Intel Xeon).", "r²SCAN+rVV10 search for a saddle in the DFT code, with the learned potential PET-MAD choosing the steps, 6 runs (192 to 199 atoms): 1,942 to 12,135 s each on 16 vCPUs (AMD EPYC, Intel Xeon).", "rev-vdW-DF2 single point, with a search for lower electronic states, 2 runs (171 to 178 atoms): 655 to 3,215 s each on 16 vCPUs (AMD EPYC, Intel Xeon).", "optB88-vdW single point, with a search for lower electronic states, 2 runs (171 to 178 atoms): 840 to 1,499 s each on 16 vCPUs (AMD EPYC, Intel Xeon).", "rev-vdW-DF2 single point of a molecule in the DFT code, with a search for lower electronic states, 2 runs (2 to 21 atoms): 12 to 34 s each on 8 vCPUs (AMD EPYC).", "optB88-vdW single point of a molecule in the DFT code, with a search for lower electronic states, 2 runs (2 to 21 atoms): 10 to 30 s each on 8 vCPUs (AMD EPYC).", "a run of the DFT code that needed more memory, 27 runs (190 to 199 atoms): 1,049 to 7,538 s each on 16 vCPUs (AMD EPYC, Intel Xeon).", "rev-vdW-DF2 single point, with a search for lower electronic states, 12 runs (190 to 199 atoms): 473 to 3,275 s each on 32 vCPUs (AMD EPYC, Intel Xeon).", "optB88-vdW single point, with a search for lower electronic states, 12 runs (190 to 199 atoms): 475 to 4,380 s each on 32 vCPUs (AMD EPYC, Intel Xeon).", "r²SCAN+rVV10 single point, with a search for lower electronic states, 3 runs (192 to 199 atoms): 1,077 to 1,269 s each on 32 vCPUs (AMD EPYC)."]}